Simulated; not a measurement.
{"formula": "B2SeS2", "space_group": "I4_1md", "property": "band gap under pressure", "method": {"name": "r²SCAN, from cells of slightly less and more volume with the shape and atoms relaxed, at 0 K", "program": "dft", "known_error": "In our tests of r²SCAN on nine mostly stiff crystals without moments, the gap's dE/d ln V was on average 1.0 eV from the measured one and its dE/dP 7 meV per GPa, though a soft crystal's error per GPa can be many times that."}, "notes": ["The remaining notes are on the crystal's structure and ground state.", "The gap in r²SCAN is typically 20 to 30% too narrow, by our tests."], "caution": "Some of these results are doubtful; see the notes after them.", "structure": {"cell": {"a": 6.008, "c": 8.811}, "sites": [["B", "8b", 0, 0.2235, 0], ["Se", "4a", 0, 0, 0.6168], ["S", "8b", 0, 0.2641, 0.2163]], "relaxed_in": "r²SCAN", "starting_structure": "a calculated one from the Alexandria database"}, "values": {"gap_slope_with_pressure_meV_per_GPa": -5.6, "gap_slope_with_log_volume_eV": 0.42, "least_direct_gap_slope_with_log_volume_eV": 0.42, "hydrostatic_bulk_modulus_GPa": 75.8}, "ground_state": {"method": "r²SCAN", "program": "dft", "energy_above_hull_meV_per_atom": 59, "band_gap_eV": 2.39, "magnetic_order": "none"}, "notes_on_the_results": {"notes": ["With 2% less and more volume (steps of 0.02 in ln V), and the shape and atoms relaxed, the pressure changes by +1.57 and −1.46 GPa, which is a bulk modulus of 75.8 GPa. Each 1% of volume changes a by 0.28% and c by 0.43%.", "The r²SCAN gap changes by −10 meV when squeezed and by +6 meV when stretched, so dE/d ln V is 0.42 eV and dE/dP is −5.6 meV per GPa.", "The gap stays direct, so the least direct gap has nearly the same slope.", "A slope of under 1 eV in the volume is within the method's error, so even its sign is unsure."]}, "run_times": {"this_property": ["r²SCAN relaxation in a fixed cell, 5 runs (10 atoms, 6×6×6 k-mesh): from 11 s (1 step) to 31 s (5 steps) on 4 vCPUs (AMD EPYC), summing to 1.7 min.", "r²SCAN single point with band energies, 3 runs (10 atoms, 75 k-points, bands at 37 k-points): 8 to 10 s each on 4 vCPUs (AMD EPYC), summing to 27 s.", "Together these used 8.5 vCPU-minutes."]}}